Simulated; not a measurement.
{"subject": "Diffusion of one S adatom on Re(0001)", "series": ["Adatoms on Re(0001), in which the adatom changes", "S adatoms on metals' close-packed faces, in which the substrate's metal changes"], "substrate": "The cell has Re₆₄ and one adatom, in 11.01 × 11.01 Å at 60°, and is 22.2 Å high. It was cut from the hcp crystal (a = 2.752 Å in r²SCAN+rVV10, and r²SCAN+rVV10's c/a of 1.618), with close-packed rows along x, and its lowest 32 atoms are held. The clean slab was relaxed in each semilocal method, also from one random shake, which found nothing lower by over 0.02 eV. No other reconstruction was tried, whatever the real face does.", "method": {"r²SCAN+rVV10": "Plane-wave PAW in the DFT code, with a cutoff of 450 eV (the middle of a smooth one), 3 × 3 k-points centred on Γ, Gaussian smearing of 0.15 eV extrapolated to zero, and a dipole correction. Sites and saddles were run without spin, unless a test of each found a lower magnetic state. Each site and saddle is converged to 0.03 eV/Å on DFT's own forces, and each saddle's DFT curvature along its path is negative or nearly zero, unless a doubt says otherwise. Forces had an SCF tolerance of 1e-6 eV an atom, which is looser than the default. Each energy had the default, and the program's search for lower electronic states.", "PBEsol": "Converged in the same way at its own lattice constant (-0.0%), with a cutoff of 420 eV. Its points began at r²SCAN+rVV10's, and it had no search of its own for other sites or paths.", "RPBE": "Converged in the same way at its own lattice constant (+1.2%), with a cutoff of 420 eV. Its points began at r²SCAN+rVV10's, and it had no search of its own for other sites or paths.", "search": "The learned potential PET-MAD-S v1.6.0, corrected to this case's 14 r²SCAN+rVV10 points, proposed the structures. From 6 unlike places it found 2 sites and traced 2 paths between sites. Exchange with the surface's atoms isn't covered. Every energy here is DFT's, but which sites a saddle joins, and the stability of each point in other directions, rest on that corrected potential.", "left_out": "The energies have no zero-point or thermal part, and no spin–orbit coupling. The cell is neutral, and the surface has no defects but those named."}, "known_errors": ["Against 87 measured barriers on flat faces, mostly of metals, r²SCAN+rVV10's median error is 26% (0.08 eV), more often too high than too low, which misses our mark of 20%. Between cases that share an adatom or a substrate and differ by over 0.1 eV, it has the right order in 169 of 186 pairs, with a mean error of 47% of the mean difference. The measurements have errors too, and those of different laboratories sometimes differ severalfold. On the 67 that all three have, the median errors are 25% in r²SCAN+rVV10, 26% in PBEsol and 19% in RPBE.", "Against 26 measured adsorption energies of metal atoms, nearly all on metals, r²SCAN+rVV10's median error is 26% (0.53 eV; always guessing the measured median gives 15%), and it binds too strongly in 21. That misses our mark of 10%.", "A harder search from other starts, begun on another potential, was made for 24 random cases of this sort. It changed none of 31 barriers by over 0.03 eV, and 2 more had a value in only one of the searches. Rearranged structures are only met by chance, and it met one over 0.1 eV below the usual search's lowest in 1 of those cases. In one its lowest site was 1.6 eV (20%) higher.", "In 15 random cases on flat metals, two more layers with a finer k-mesh and more vacuum changed barriers by a mean of 0.01 eV (2% of their mean size) and at most 0.03 eV, and adsorption energies by a mean of 0.04 eV (1% or less of their mean size) and at most 0.14 eV. In 1 case the larger cell gave no barrier. In one more the two cells' lowest sites were unlike structures, 2.8 eV apart.", "In 11 random cases on flat metals, a wider cell changed barriers by a mean of 0.01 eV (3% of their mean size) and at most 0.07 eV, and adsorption energies by a mean of 0.04 eV (1% of their mean size) and at most 0.11 eV. In one more the two cells' lowest sites were unlike structures, 1.1 eV apart."], "meanings": "An adsorption energy is from the clean slab and the free atom, and is negative where the atom binds. A barrier for hopping is the highest saddle on the lowest route that was found from the adatom's lowest site to a copy of it, less that site's energy. A structure counts as rearranged, and not as a site, if an atom of the slab has left its place, or if the adatom lies over 2 Å below where it would touch the slab from above (by covalent radii).", "energies_eV": {"barrier for hopping, in the easiest direction": {"r²SCAN+rVV10": 0.519, "PBEsol": 0.54, "RPBE": 0.487}, "adsorption energy": {"r²SCAN+rVV10": -6.038, "PBEsol": -6.294, "RPBE": -5.326}}, "agreement_between_methods": ["The barrier for hopping spans 0.053 eV among these 3 methods, or 10% of their mean size.", "The adsorption energy spans 0.968 eV among these 3 methods, or 16% of their mean size.", "They agree on the sign of each energy that more than one of them gives."], "rates_per_second": {"about": "At 25, 100, 250 and 400 °C, for crossing one copy of that saddle from the site that its barrier counts from, by transition-state theory with no tunnelling or recrossing. Every method takes r²SCAN+rVV10's prefactors, which treat the adatom alone, on a held slab, as a quantum harmonic oscillator. The prefactors haven't been checked against measurements, and an error of 0.1 eV in a barrier changes a rate 49-fold at 25 °C and 5.6-fold at 400 °C.", "hopping, in the easiest direction": {"prefactor": "6.1e12, 6.1e12, 6.0e12, 6.0e12 (from vibrations of 7.0, 7.0 and 10.5 THz at the site, and 8.1 and 10.8 THz across the saddle)", "r²SCAN+rVV10": "1.0e4, 5.9e5, 6.0e7, 7.8e8", "PBEsol": "4.6e3, 3.1e5, 3.8e7, 5.4e8", "RPBE": "3.6e4, 1.6e6, 1.2e8, 1.4e9", "fastest_over_slowest": "7.9, 5.2, 3.2, 2.5"}}, "routes_in_r²SCAN+rVV10": {"barrier for hopping, in the easiest direction": "Routes of this height span the whole plane. On the corrected potential one of them has 2 moves, of 1.6 and 1.6 Å, and advances by (-1.4, -2.4) Å."}, "sites_and_saddles_in_r²SCAN+rVV10": {"lowest site": {"place": "an hcp hollow (above an atom of the second layer)", "nearest_neighbours_A": "3 Re at 2.37", "height_over_the_clean_slab's_outermost_atom_A": 1.73, "most_displaced_atom_of_the_slab": "Re, by 0.11 Å", "adatom's_Bader_charge_e": -0.71, "adatom's_Hirshfeld_moment_muB": 0.0, "change_in_the_work_function_eV": 0.04, "atoms_around_the_adatom_A": "S 0.00 0.00 0.00; Re 1.45 -0.84 -1.67; Re 0.00 1.68 -1.67; Re -1.45 -0.84 -1.67; Re 0.00 -3.20 -1.75; Re -2.78 1.60 -1.75; Re 2.78 1.60 -1.75; Re 0.00 0.00 -3.75"}, "saddle of the hop": {"energy_over_the_lowest_site_eV": 0.519, "place": "a bridge", "nearest_neighbours_A": "2 Re at 2.31", "height_over_the_clean_slab's_outermost_atom_A": 1.86, "most_displaced_atom_of_the_slab": "Re, by 0.12 Å", "adatom's_Bader_charge_e": -0.68, "adatom's_Hirshfeld_moment_muB": 0.0, "change_in_the_work_function_eV": 0.01, "adatom's_rough_share_of_the_motion_along_the_path": 0.88, "atoms_around_the_adatom_A": "S 0.00 0.00 0.00; Re -0.72 -1.28 -1.78; Re 0.75 1.26 -1.78; Re -2.01 1.16 -1.80; Re 2.12 -1.22 -1.84; Re 0.72 -0.42 -3.88; Re -3.42 -1.23 -1.88; Re -0.65 3.57 -1.88; Re 3.48 1.18 -1.87; Re 0.72 -3.61 -1.87"}, "other site 1": {"energy_over_the_lowest_site_eV": 0.163, "place": "an fcc hollow (above no atom of the second layer)", "nearest_neighbours_A": "3 Re at 2.38", "height_over_the_clean_slab's_outermost_atom_A": 1.86, "most_displaced_atom_of_the_slab": "Re, by 0.12 Å", "adatom's_Bader_charge_e": -0.7, "adatom's_Hirshfeld_moment_muB": 0.0, "change_in_the_work_function_eV": 0.05, "atoms_around_the_adatom_A": "S 0.00 0.00 0.00; Re -1.39 0.81 -1.75; Re 0.00 -1.61 -1.75; Re 1.40 0.81 -1.74; Re -2.77 -1.60 -1.89; Re 0.00 3.20 -1.89; Re 2.77 -1.60 -1.89"}}, "clean_surface": {"work_function_eV": {"r²SCAN+rVV10": 5.11, "PBEsol": 5.07, "RPBE": 4.8}, "top_layer's_d_band_centre_from_the_Fermi_level_eV": {"r²SCAN+rVV10": {"Re": -0.39}}}, "free_atom": {"moment_muB": {"r²SCAN+rVV10": 2.0, "PBEsol": 2.0, "RPBE": 2.0}}, "run_times": ["r²SCAN+rVV10 relaxation of a bulk metal in the DFT code (2 atoms): 15 s on 8 vCPUs (AMD EPYC).", "r²SCAN+rVV10 relaxation of a clean slab (64 atoms): 492 s on 16 vCPUs (AMD EPYC).", "search for sites and paths on the learned potential PET-MAD-S v1.6.0 (65 atoms): 93 s on 8 vCPUs (AMD EPYC).", "r²SCAN+rVV10 single points that steer the search in the DFT code, 2 runs (65 atoms): 9 to 17 s each on one H100.", "search for sites and paths on the learned potential PET-MAD-S v1.6.0, corrected to the DFT points so far, 3 runs (65 atoms): 95 to 238 s each on 8 vCPUs (AMD EPYC, Intel Xeon).", "r²SCAN+rVV10 points that settle a minimum, and its search for lower states, in the DFT code, 2 runs (65 atoms): 39 to 59 s each on one H100.", "r²SCAN+rVV10 points that settle a saddle, and its search for lower states, in the DFT code (65 atoms): 59 s on one H100.", "r²SCAN+rVV10 single point of a clean slab, with the search for lower states, in the DFT code (64 atoms): 367 s on 16 vCPUs (AMD EPYC).", "r²SCAN+rVV10 states of a free atom in the DFT code (1 atoms): 236 s on 8 vCPUs (AMD EPYC).", "r²SCAN+rVV10 single points for the adatom's vibrations in the DFT code, 2 runs (65 atoms): 22 to 29 s each on one H100.", "PBEsol relaxation of a bulk metal in the DFT code (2 atoms): 9 s on 8 vCPUs (AMD EPYC).", "PBEsol relaxation of a clean slab, 2 runs (64 atoms): 19 to 189 s each on 16 vCPUs (AMD EPYC).", "PBEsol single point of a clean slab, with the search for lower states, in the DFT code (64 atoms): 184 s on 16 vCPUs (AMD EPYC).", "PBEsol states of a free atom in the DFT code (1 atoms): 37 s on 8 vCPUs (AMD EPYC).", "PBEsol points that settle a minimum, and its search for lower states, in the DFT code, 2 runs (65 atoms): 28 to 29 s each on one H100.", "PBEsol points that settle a saddle, and its search for lower states, in the DFT code (65 atoms): 32 s on one H100.", "RPBE relaxation of a bulk metal in the DFT code (2 atoms): 8 s on 8 vCPUs (AMD EPYC).", "RPBE relaxation of a clean slab, 2 runs (64 atoms): 14 to 177 s each on 16 vCPUs (AMD EPYC).", "RPBE single point of a clean slab, with the search for lower states, in the DFT code (64 atoms): 188 s on 16 vCPUs (AMD EPYC).", "RPBE states of a free atom in the DFT code (1 atoms): 31 s on 8 vCPUs (AMD EPYC).", "RPBE points that settle a minimum, and its search for lower states, in the DFT code, 2 runs (65 atoms): 32 s each on one H100.", "RPBE points that settle a saddle, and its search for lower states, in the DFT code (65 atoms): 34 s on one H100."]}